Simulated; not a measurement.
{"formula": "Gd4Hf3O12", "space_group": "P-1", "property": "electronic permittivity and Born charges", "method": {"name": "HSE06 perturbation theory, with the ions held, on the structure from r²SCAN, in its magnetic order", "program": "dft", "known_error": "In our tests of HSE06 on 15 magnetic insulators, beside four in which it gave no value or didn't finish, the electronic permittivity was typically 6% from the measured one, and no crystal's mean error was much over 10%, except in two compounds of Eu, whose values were 20 and 51% too high."}, "notes": ["The indices and the reflectance, at normal incidence, hold well below the gap and above the vibrations, and the polarisability is by Clausius and Mossotti's relation. A single permittivity is a mean over directions, and the single index and the reflectance follow from the mean electronic permittivity. The principal indices are listed lowest first, and the birefringence is their spread.", "Tensors have x along a and y in the plane of a and b, and a Born tensor is that of the atom at its site's listed position, with a row for each direction of the field. An element's sites are numbered in the structure's order.", "The structure's stability wasn't tested in HSE06.", "The values leave out spin–orbit coupling.", "The remaining notes are on the crystal's structure and ground state.", "The gap in r²SCAN is typically 20 to 30% too narrow, by our tests.", "r²SCAN can choose the wrong magnetic order, or give one to a crystal that really has none."], "caution": "The crystal's structure or ground state is in some doubt; see the notes after the results.", "values": {"electronic_permittivity": 4.0, "refractive_index": 2.0, "principal_refractive_indices": [1.984, 2.005, 2.014], "birefringence": 0.03, "reflectance_below_the_gap": 0.111, "electronic_polarisability_Å3_per_formula_unit": 30.5, "electronic_permittivity_tensor": [[4.01, -0.04, -0.01], [-0.04, 3.99, -0.04], [-0.01, -0.04, 4.01]], "born_charges_e": [{"site": "Gd1", "mean": 3.89, "tensor": [[3.77, 0.3, 0.07], [0.32, 4.26, 0.04], [0.01, 0.04, 3.63]]}, {"site": "Gd2", "mean": 3.88, "tensor": [[3.99, 0.03, -0.1], [0.17, 3.69, -0.04], [-0.25, 0.04, 3.96]]}, {"site": "Gd3", "mean": 3.89, "tensor": [[3.77, -0.32, -0.1], [-0.34, 3.53, 0.32], [-0.19, 0.24, 4.37]]}, {"site": "Gd4", "mean": 3.87, "tensor": [[4.13, -0.18, 0.29], [-0.06, 3.96, -0.08], [0.27, -0.02, 3.53]]}, {"site": "Hf1", "mean": 4.95, "tensor": [[4.69, 0.42, 0.07], [0.31, 5.11, -0.16], [-0.02, -0.07, 5.04]]}, {"site": "Hf2", "mean": 4.89, "tensor": [[4.88, -0.27, 0.49], [-0.26, 4.72, -0.09], [0.73, 0.11, 5.08]]}, {"site": "Hf3", "mean": 5.22, "tensor": [[5.49, -0.43, -0.63], [-0.62, 5.1, -0.41], [-0.42, -0.79, 5.07]]}, {"site": "O1", "mean": -2.57, "tensor": [[-2.78, 0.14, 0.44], [0.02, -2.52, 0.08], [0.46, 0.15, -2.4]]}, {"site": "O2", "mean": -2.56, "tensor": [[-2.19, 0.4, -0.03], [0.42, -3.11, 0.46], [-0.07, 0.4, -2.38]]}, {"site": "O3", "mean": -2.56, "tensor": [[-3.09, 0.53, 0.24], [0.44, -2.52, -0.04], [0.1, 0.03, -2.06]]}, {"site": "O4", "mean": -2.59, "tensor": [[-2.35, 0.17, -0.18], [0.15, -2.81, 0], [-0.27, -0.14, -2.6]]}, {"site": "O5", "mean": -2.57, "tensor": [[-3.11, 0.17, -0.31], [0.11, -2.3, -0.06], [-0.38, 0.02, -2.29]]}, {"site": "O6", "mean": -2.54, "tensor": [[-3.2, -0.08, -0.75], [-0.12, -2.17, -0.15], [-0.8, -0.1, -2.25]]}, {"site": "O7", "mean": -2.57, "tensor": [[-2.41, -0.28, -0.09], [-0.15, -2.45, 0.1], [0.05, 0.02, -2.84]]}, {"site": "O8", "mean": -2.53, "tensor": [[-2.46, -0.08, 0.04], [0.02, -2.57, 0.58], [0.12, 0.54, -2.54]]}, {"site": "O9", "mean": -2.5, "tensor": [[-2.74, 0.15, 0.19], [0.21, -1.92, -0.35], [0.3, -0.26, -2.83]]}, {"site": "O10", "mean": -2.53, "tensor": [[-1.99, -0.34, 0.28], [-0.33, -2.99, 0.45], [0.28, 0.35, -2.59]]}, {"site": "O11", "mean": -2.53, "tensor": [[-2.12, -0.3, 0.02], [-0.27, -3.12, 0.09], [0.02, 0.14, -2.35]]}, {"site": "O12", "mean": -2.57, "tensor": [[-2.27, -0.05, 0.06], [-0.04, -1.88, -0.74], [0.05, -0.7, -3.55]]}]}, "structure": {"cell": {"a": 6.396, "b": 6.508, "c": 12.81, "alpha": 99.17, "beta": 99.05, "gamma": 99.33}, "sites": [["Gd", "2i", 0.1164, 0.1319, 0.4005], ["Gd", "2i", 0.1909, 0.3876, 0.6822], ["Gd", "2i", 0.2071, 0.3903, 0.1811], ["Gd", "2i", 0.3561, 0.6975, 0.9493], ["Hf", "2i", 0.107, 0.1411, 0.9046], ["Hf", "2i", 0.3523, 0.669, 0.4485], ["Hf", "2i", 0.4898, 0.9923, 0.7463], ["O", "2i", 0.0612, 0.8363, 0.9618], ["O", "2i", 0.0661, 0.4095, 0.8435], ["O", "2i", 0.0943, 0.817, 0.4622], ["O", "2i", 0.0987, 0.4374, 0.3442], ["O", "2i", 0.1794, 0.0536, 0.7197], ["O", "2i", 0.1885, 0.0293, 0.2036], ["O", "2i", 0.3118, 0.3964, 0.0249], ["O", "2i", 0.3311, 0.4222, 0.533], ["O", "2i", 0.4197, 0.0736, 0.9034], ["O", "2i", 0.4294, 0.7059, 0.2974], ["O", "2i", 0.4275, 0.6852, 0.7784], ["O", "2i", 0.4832, 0.1213, 0.4099]], "relaxed_in": "r²SCAN", "starting_structure": "a guess, made by putting other elements into another crystal's structure, and relaxing or resizing it with learned potentials"}, "ground_state": {"method": "r²SCAN", "program": "dft", "energy_above_hull_meV_per_atom": 15, "magnetic_order": "antiferromagnetic", "kind_of_order_is_decided_in_this_method": false}, "notes_on_the_results": {"notes": ["The remaining notes are on the crystal's structure and ground state.", "The crystal lies 15 meV per atom above another structure of this formula, one built by analogy with a form of Y₄Zr₃O₁₂, in space group P-1 too but with its atoms arranged differently.", "The magnetic order is undecided, since the lowest states are too close to rank with confidence."]}, "run_times": {"this_property": ["HSE06 single point (38 atoms, 9 k-points, spin-polarised): 2.7 min on 16 vCPUs (Intel Xeon).", "HSE06 DFPT permittivity and Born charges with their ground state (38 atoms, 9 k-points, further k-points of its own for the field's response, spin-polarised): 40 min on 32 vCPUs (Intel Xeon).", "Together these used 22 vCPU-hours."]}}